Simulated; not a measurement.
{"formula": "Cr9CoB6", "space_group": "I4/m", "property": "plasma frequency and Fermi velocity", "method": {"name": "r²SCAN", "program": "The DFT code and BoltzTraP2 26.3.1", "known_error": "In our tests on 28 metals, its plasma frequencies missed the measured ones by 13% in the median and were mostly too high, most of all in the magnets Fe and FeSn, at 1.7 and 2.6 times the measured."}, "notes": ["BoltzTraP2 interpolated the bands from 730 irreducible k-points. The sums over the Fermi surface are at 300 K, without spin–orbit coupling. The plasma frequency is Drude's, unscreened. All electrons are taken to have one mean free path λ, which isn't calculated. Correlations that make electrons heavier are left out.", "These are the figures of the magnetic order that is given, and can change much with that order.", "The remaining notes are on the crystal's structure and ground state.", "r²SCAN puts the magnetic metals Cr, Fe and Co too low in energy beside many of their compounds, so one that has been made can seem unstable, most of all where that element is among its competing phases.", "r²SCAN can give a metal moments that are too large, or that the real one lacks, and can choose the wrong order."], "values": {"plasma_frequency_eV": 2.11, "rms_fermi_velocity_1e5_m_per_s": 1.73, "resistivity_times_mean_free_path_1e-16_ohm_m2": 20.6, "lowest_plasma_frequency_eV": 1.6, "highest_plasma_frequency_eV": 2.32, "resistivity_times_mean_free_path_along_best_axis_1e-16_ohm_m2": 17.2, "resistivity_times_mean_free_path_along_worst_axis_1e-16_ohm_m2": 33.9}, "structure": {"cell": {"a": 5.395, "c": 10.052}, "sites": [["Cr", "2a", 0, 0, 0], ["Cr", "16i", 0.1708, 0.3254, 0.1469], ["Co", "2b", 0, 0, 0.5], ["B", "4e", 0, 0, 0.2471], ["B", "8h", 0.1205, 0.6151, 0]], "relaxed_in": "r²SCAN", "starting_structure": "a calculated one, made by putting other elements into a structure from the Materials Project or the Crystallography Open Database and relaxing it with the learned potential PET-OMat"}, "ground_state": {"method": "r²SCAN", "program": "dft", "energy_above_hull_meV_per_atom": 44, "magnetic_order": "antiferromagnetic"}, "notes_on_the_results": {"notes": ["The plasma frequency is 2.32 eV in the ab plane and 1.60 along c, with a root mean square of 2.11. On their own k-mesh, these sums have 0.52 states per eV and atom at the Fermi level.", "The resistivity times λ is 17.2 × 10⁻¹⁶ Ω m² in the ab plane and 33.9 along c, with a harmonic mean of 20.6."]}, "run_times": {"this_property": ["r²SCAN single point with band energies, 12 runs (32 atoms, 300 k-points, spin-polarised): from 27 s (bands at 51 k-points) to 1.7 min (bands at 244 k-points) on 16 vCPUs (AMD EPYC), summing to 16 min.", "BoltzTraP2, band interpolation and Boltzmann transport, 4 runs (32 atoms): from 6 s (28 bands, 51 irreducible k-points) to 8 s (30 bands, 730 irreducible k-points) on 4 vCPUs, summing to 28 s.", "Together these used 4.4 vCPU-hours."]}}